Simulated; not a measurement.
{"formula": "Ba3HoRu2O9", "space_group": "P6_3/mmc", "property": "band gap and magnetic moments under pressure", "method": {"name": "r²SCAN, from cells of slightly less and more volume with the shape and atoms relaxed, at 0 K", "program": "our DFT code", "known_error": "In our tests of r²SCAN on nine mostly stiff crystals without moments, the gap's dE/d ln V was on average 1.0 eV from the measured one and its dE/dP 7 meV per GPa, though a soft crystal's error per GPa can be many times that, and those tests say nothing of a magnet's slopes; none of those tests used our PAW files with 4f in the core."}, "notes": ["With 4f held in the core, the band edges are those of the other electrons, and the real crystal may have a 4f level between them.", "The remaining notes are on the crystal's structure and ground state.", "Ho is calculated as trivalent, with its 4f electrons held in the core, so their moment and levels are left out. Its PAW file is pslibrary's, regenerated with an added f projector that was set by agreement with VASP.", "r²SCAN can choose the wrong magnetic order, or give one to a crystal that really has none."], "caution": "Some of these results are doubtful; see the notes after them.", "structure": {"cell": {"a": 5.903, "c": 14.422}, "sites": [["Ba", "2b", 0, 0, 0.25], ["Ba", "4f", "1/3", "2/3", 0.0974], ["Ho", "2a", 0, 0, 0], ["Ru", "4f", "1/3", "2/3", 0.6615], ["O", "6h", 0.5111, 0.0222, 0.25], ["O", "12k", 0.1754, 0.3508, 0.5881]], "relaxed_in": "r²SCAN", "starting_structure": "a measured one from the Crystallography Open Database"}, "values": {"gap_slope_with_pressure_meV_per_GPa": 16.7, "gap_slope_with_log_volume_eV": -2.23, "least_direct_gap_slope_with_log_volume_eV": null, "log_moment_slope_with_log_volume": 0.14, "hydrostatic_bulk_modulus_GPa": 133}, "ground_state": {"method": "r²SCAN", "program": "our DFT code", "energy_above_hull_meV_per_atom": 0, "band_gap_eV": 0.68, "magnetic_order_without_4f_moments": "antiferromagnetic"}, "notes_on_the_results": {"notes": ["With 2% less and more volume (steps of 0.02 in ln V), and the shape and atoms relaxed, in the same magnetic order, the pressure changes by +2.78 and −2.55 GPa, which is a bulk modulus of 133 GPa. Each 1% of volume changes a by 0.35% and c by 0.29%.", "The r²SCAN gap changes by +45 meV when squeezed and by −44 meV when stretched, so dE/d ln V is −2.23 eV and dE/dP is 16.7 meV per GPa.", "The least direct gap changes by −18 meV when squeezed and by −47 meV when stretched. Those make no single slope. The squeezed side alone gives a dE/d ln V of 0.89 eV and the stretched side −2.33, and neither counts as a result.", "The integral of the spin density's size, which is 0.34 μB per atom, changes by −0.29% when squeezed and by +0.27% when stretched, so d ln m/d ln V is 0.14.", "The remaining notes are on the crystal's structure and ground state.", "Without a U, the gap in r²SCAN of a compound with moments on an open d shell can be several times too narrow.", "The ground state leaves out spin–orbit coupling, which is strong on Ru, and can change or remove the moments, and with them the order and any gap."]}, "run_times": {"this_property": ["Our DFT code, r²SCAN relaxation in a fixed cell, 5 runs (30 atoms, 147 k-points, spin-polarised): from 40 s (1 step) to 70 s (5 steps) on 16 vCPUs (AMD EPYC), summing to 4.3 min.", "Our DFT code, r²SCAN single point with band energies, 3 runs (30 atoms, 147 k-points, bands at 23 k-points, spin-polarised): 36 to 41 s each on 16 vCPUs (AMD EPYC), summing to 2.0 min.", "Together these used 1.7 vCPU-hours."]}}